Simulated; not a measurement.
{"formula": "BaHfRuO6", "space_group": "P312", "property": "effective masses", "method": {"name": "r²SCAN without spin–orbit coupling or phonons, as the bare bands' conductivity masses, averaged over each edge's carriers at 300 K", "program": "The DFT code and BoltzTraP2 26.3.1", "known_error": "Our tests don't cover masses that fail their checks, or that are from a gap under 0.1 eV."}, "notes": ["The remaining notes are on the crystal's structure and ground state.", "The magnetic orders were compared without spin–orbit coupling, which is strong on Ru, and can change which is lowest.", "r²SCAN can choose the wrong magnetic order, or give one to a crystal that really has none."], "caution": "Some of these results are doubtful; see the notes after them.", "values": {"electron_mass_mₑ": null, "hole_mass_mₑ": null}, "structure": {"cell": {"a": 5.355, "c": 5.682}, "sites": [["Ba", "1a", 0, 0, 0], ["Hf", "1d", "1/3", "2/3", 0.5], ["Ru", "1f", "2/3", "1/3", 0.5], ["O", "6l", 0.3998, 0.0212, 0.6957]], "relaxed_in": "r²SCAN", "starting_structure": "a calculated one from the Alexandria database"}, "ground_state": {"method": "r²SCAN", "program": "dft", "energy_above_hull_meV_per_atom": 115, "magnetic_order": "ferromagnetic", "kind_of_order_is_decided_in_this_method": false}, "notes_on_the_results": {"notes": ["Carrier masses, by BoltzTraP2 on the DFT code's bands in r²SCAN without spin–orbit coupling, whose gap is 0.05 eV. They are averaged over the carriers in all of a band edge's valleys at 300 K, with one relaxation time, and over magnetic domains. The figures in these notes are only a guide, and aren't given as values.", "Electrons, whose edge lies at M: 1.22 mₑ in the ab plane and 2.97 along c, with a harmonic mean of 1.52. Their density-of-states mass, that of one band with both spins which would hold as many carriers as all their valleys do, is 1.82 mₑ. At the edge's own wavevector, the next band of its spin lies 3.80 eV higher. Among the states within 0.1 eV of the edge, that vertical distance falls to about 3.45 eV. The other spin's edge lies about 0.68 eV higher.", "Holes, whose edge lies at L: 2.73 mₑ in the ab plane and 2.52 along c, with a harmonic mean of 2.66. Their band comes within 0.02 eV of that edge at M, where the gap counts as direct. Their density-of-states mass, that of one band with both spins which would hold as many carriers as all their valleys do, is 3.80 mₑ. At the edge's own wavevector, the next band of its spin lies 0.37 eV lower. Among the states within 0.1 eV of the edge, that vertical distance falls to about 0.18 eV. The other spin's edge lies about 0.74 eV lower.", "With a gap under 0.1 eV the masses are unsure, since a slight error in the levels could close it, or change a light mass greatly.", "The remaining notes are on the crystal's structure and ground state.", "The magnetic order is undecided, since the lowest states are too close to rank with confidence.", "A distortion to a lower symmetry strains the crystal by up to 1.4% and shifts atoms by up to 0.04 Å, which is averaged out in the structure that is given.", "Without a U, the gap in r²SCAN of a compound with moments on an open d shell can be several times too narrow."]}, "run_times": {"this_property": ["r²SCAN single point with band energies, 5 runs (9 atoms, 672 k-points, spin-polarised): from 31 s (bands at 198 k-points) to 58 s (bands at 294 k-points) on 16 vCPUs (AMD EPYC), summing to 3.7 min.", "BoltzTraP2, band interpolation and Boltzmann transport (9 atoms, 3 bands, 578 irreducible k-points): 11 s on 4 vCPUs (AMD EPYC).", "Together these used 60 vCPU-minutes."]}}